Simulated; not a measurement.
{"formula": "CaScCu2Ga2", "space_group": "P-3m1", "property": "electric field gradients and quadrupole couplings", "method": {"name": "r²SCAN", "program": "dft", "known_error": "In our tests on 74 crystals, 83 quadrupole couplings of various elements lay typically 10% from the measured ones, and within 25% four times in five, though small ones can be far off."}, "notes": ["The gradients are for atoms at rest. Vzz is the tensor's principal value of largest size. A coupling is the size of eQVzz/h, for the isotope's tabulated quadrupole moment Q (Stone, IAEA, INDC(NDS)-0833, 2021)."], "caution": "Some of these results are doubtful; see the notes after them.", "structure": {"cell": {"a": 4.301, "c": 6.926}, "sites": [["Ca", "1a", 0, 0, 0], ["Sc", "1b", 0, 0, 0.5], ["Cu", "2d", "1/3", "2/3", 0.3081], ["Ga", "2d", "1/3", "2/3", 0.7011]], "relaxed_in": "r²SCAN", "starting_structure": "a calculated one from the Alexandria database"}, "values": {"sites": {"Ca": {"Vzz_1e21_V_per_m2": -2.25, "asymmetry": 0.0, "isotope": "43Ca", "quadrupole_coupling_size_MHz": 2.22, "highest_NQR_line_MHz": 0.476}, "Sc": {"Vzz_1e21_V_per_m2": 1.12, "asymmetry": 0.0, "isotope": "45Sc", "quadrupole_coupling_size_MHz": 5.97, "highest_NQR_line_MHz": 1.28}, "Cu": {"Vzz_1e21_V_per_m2": 4.97, "asymmetry": 0.0, "Vzz_axis": "along c (towards a neighbouring Ga)", "isotope": "63Cu", "quadrupole_coupling_size_MHz": 26.4, "highest_NQR_line_MHz": 13.2}, "Ga": {"Vzz_1e21_V_per_m2": 11.5, "asymmetry": 0.0, "isotope": "69Ga", "quadrupole_coupling_size_MHz": 47.4, "highest_NQR_line_MHz": 23.7}}}, "ground_state": {"method": "r²SCAN", "program": "dft", "energy_above_hull_meV_per_atom": 0, "magnetic_order": "none"}, "notes_on_the_results": {"notes": ["By Löwdin's projections, Cu's d orbitals hold 9.68 electrons, and dxy + dx²−y² − (dxz + dyz)/2 − dz² is −0.03, with z along the axis of Vzz. These counts move charge from anions to cations, so they compare only between sites with like neighbours, and to about 0.03 electron. A positive imbalance makes Vzz more positive, but uneven p orbitals, which aren't counted, often outweigh it.", "At Ca, Sc and Ga, a coarser mesh of k-points may change the gradient by up to a quarter, or by 0.04 × 10²¹ V/m² where it is small."]}, "run_times": {"this_property": ["r²SCAN single point with electric field gradients (6 atoms, 4,356 k-points): 15 s on 16 vCPUs (AMD EPYC).", "r²SCAN single point with electric field gradients (6 atoms, 2,025 k-points): 26 s on 4 vCPUs (AMD EPYC).", "r²SCAN single point (6 atoms, 972 k-points): 18 s on 4 vCPUs (AMD EPYC).", "Together these used 6.9 vCPU-minutes."]}}